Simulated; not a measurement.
{"material": "β-Al₁.₅In₀.₂₅Ga₀.₂₅O₃/β-Al₀.₇₅In₀.₂₅GaO₃ on β-Al₀.₇₅In₀.₂₅GaO₃(010)", "family": "junctions of β-Ga₂O₃'s alloys", "design": {"substrate": "beta-Al0.75In0.25GaO3", "face": "010", "first": "beta-Al1.5In0.25Ga0.25O3", "second": "beta-Al0.75In0.25GaO3"}, "junction": "β-Al₁.₅In₀.₂₅Ga₀.₂₅O₃/β-Al₀.₇₅In₀.₂₅GaO₃ on β-Al₀.₇₅In₀.₂₅GaO₃(010)", "structure": "β-gallia", "substrate": "β-Al₀.₇₅In₀.₂₅GaO₃", "face": "(010)", "method": {"program": "dft", "version": "0.2.0 for most permittivities and relaxations of superlattices", "settings": "PAW at 520 eV. Each layer is relaxed in r²SCAN as a strained bulk crystal. Its band edges are those of a dielectric-dependent hybrid, which is PBE0 with its share of exact exchange set once to the inverse of the layer's electronic permittivity in r²SCAN. r²SCAN adds the shifts from a finer k-mesh and from spin–orbit coupling. The potentials at the atoms of an r²SCAN superlattice line up the two layers, whose middles are held while the interfaces relax, and the barriers are the mean of its two interfaces'."}, "check_against_measurements": {"summary": "The barrier for electrons was compared with 10 measured junctions of β-(Al,Ga)₂O₃ on β-Ga₂O₃ (Bhuiyan et al., 2020, 2021 and 2023; Wakabayashi et al., 2018), each a valence offset from photoemission plus measured gaps, with up to 52% Al, which was rounded to eighths. Its mean error was 0.07 eV in a value and 0.12 eV in a change between two junctions, but nine of the ten come from one laboratory and are uncertain by 0.15 to 0.2 eV, and four are on (100), which isn't offered here since its calculated value depends by up to 0.2 eV on where the alloy's cell is cut. The barrier for holes, on which the type of alignment rests, failed its check, and the face's effect, alloys with In or more Al, other substrates and the gaps are unchecked.", "properties": {"barrier for electrons": {"bar": "met", "least_change_taken_as_resolved": "0.2 eV"}}, "failed": {"barrier for holes": "an error in a change of 0.133 eV, against a bar of 0.06 and 0.125 for predicting no change"}}, "warnings": "An alloy is one small ordered cell, the interfaces are undoped, and the atoms don't vibrate. Whether a layer could be grown, or would relax its strain, separate or take another structure, is untested.", "definitions": "The barrier for electrons is the second layer's conduction edge less the first's, and that for holes is the first's valence edge less the second's. Of the four methods, the last is the result, and the only one that the check against measurements speaks of. The substrate only sets the lattice in the plane. Strain is positive under tension, against a lattice that in an alloy is interpolated linearly between calculated ones.", "barriers_from_the_first_layer_into_the_second_eV": {"r²SCAN": {"electrons": -0.423, "holes": 0.017}, "HSE06": {"electrons": -0.375, "holes": -0.007}, "dielectric-dependent hybrid": {"electrons": -0.461, "holes": -0.181}, "that hybrid with spin–orbit coupling": {"electrons": -0.461, "holes": -0.18}}, "calculated_alignment": "straddling (type I)", "layers": [{"material": "β-Al₁.₅In₀.₂₅Ga₀.₂₅O₃", "is_an_ordered_model_of_an_alloy": true, "strains_along_the_cell_vectors_in_the_plane_percent": [1.24, 1.38], "principal_strains_in_the_plane_percent": [1.22, 1.44], "strain_along_the_growth_percent": -0.59, "mean_bonds_A": {"In–O": 2.14, "Al–O": 1.959, "Al–O in tetrahedra": 1.787, "Ga–O in tetrahedra": 1.832}, "electronic_permittivity_r2scan": 3.22, "share_of_exact_exchange": 0.311, "orbitals_of_the_edges_r2scan": {"valence": {"O 2p": 0.979, "Al 3p": 0.013}, "conduction": {"O 2s": 0.271, "O 2p": 0.119, "In 5s": 0.228, "Al 3s": 0.194, "Al 3p": 0.02, "Ga 4s": 0.155, "Ga 4p": 0.01}}, "gap_eV": {"r²SCAN": 3.741, "HSE06": 4.823, "dielectric-dependent hybrid": 6.189, "that hybrid with spin–orbit coupling": 6.189}, "structure_before_relaxing_A": {"symbols": ["O", "O", "O", "O", "O", "O", "O", "O", "O", "O", "O", "O", "In", "Al", "Al", "Al", "Al", "Al", "Ga", "Al"], "cell": [[5.79, 0.0, 0.0], [-2.845791, 11.933369, 0.0], [0.0, 0.0, 2.965402]], "positions": [[0.167344, 1.969006, 0.0], [2.767448, 2.064473, 0.0], [0.076518, 5.918951, 0.0], [2.867691, 6.014418, 0.0], [0.176761, 9.868896, 0.0], [2.776865, 9.964363, 0.0], [4.290587, 0.047733, 1.482701], [1.599656, 3.902212, 1.482701], [4.19976, 3.997679, 1.482701], [-1.255551, 7.93569, 1.482701], [1.344553, 8.031157, 1.482701], [-1.346378, 11.885636, 1.482701], [3.004371, 4.057345, 0.0], [-0.060162, 7.876024, 0.0], [1.362733, 1.909339, 1.482701], [1.581476, 10.02403, 1.482701], [4.346929, 1.074003, 0.0], [-1.40272, 10.859366, 0.0], [0.020176, 4.892681, 1.482701], [2.924033, 7.040688, 1.482701]]}, "structure_after_relaxing_A": {"symbols": ["O", "O", "O", "O", "O", "O", "O", "O", "O", "O", "O", "O", "In", "Al", "Al", "Al", "Al", "Al", "Ga", "Al"], "cell": [[5.79, 0.0, 0.0], [-2.845791, 11.933369, 0.0], [0.0, 0.0, 2.971268]], "positions": [[0.13607, 1.710289, -0.0], [2.716344, 1.859819, -0.0], [0.163232, 6.077697, 0.0], [2.92307, 6.280814, 0.0], [0.149715, 9.88417, 0.0], [2.749246, 10.036915, 0.0], [4.257026, -0.000213, 1.485634], [1.437312, 3.757496, 1.485634], [4.368735, 3.983895, 1.485634], [-1.186286, 7.964965, 1.485634], [1.390076, 8.144748, 1.485634], [-1.378031, 11.762211, 1.485634], [2.946898, 4.095188, 0.0], [0.002276, 7.965072, 0.0], [1.307754, 1.709599, 1.485634], [1.55162, 10.072834, 1.485634], [4.305037, 0.963355, -0.0], [-1.429973, 10.809605, -0.0], [0.056516, 5.010684, 1.485634], [2.975453, 7.244546, 1.485634]]}}, {"material": "β-Al₀.₇₅In₀.₂₅GaO₃", "is_an_ordered_model_of_an_alloy": true, "strains_along_the_cell_vectors_in_the_plane_percent": [0.0, 0.0], "principal_strains_in_the_plane_percent": [0.0, 0.0], "strain_along_the_growth_percent": -0.49, "mean_bonds_A": {"In–O": 2.13, "Al–O": 1.947, "Ga–O in tetrahedra": 1.844}, "electronic_permittivity_r2scan": 3.49, "share_of_exact_exchange": 0.287, "orbitals_of_the_edges_r2scan": {"valence": {"O 2p": 0.982, "Ga 3d": 0.01}, "conduction": {"O 2s": 0.294, "O 2p": 0.073, "In 5s": 0.153, "Al 3s": 0.122, "Ga 4s": 0.344, "Ga 4p": 0.009}}, "gap_eV": {"r²SCAN": 3.335, "HSE06": 4.442, "dielectric-dependent hybrid": 5.547, "that hybrid with spin–orbit coupling": 5.548}, "structure_before_relaxing_A": {"symbols": ["O", "O", "O", "O", "O", "O", "O", "O", "O", "O", "O", "O", "In", "Al", "Al", "Al", "Ga", "Ga", "Ga", "Ga"], "cell": [[5.79, 0.0, 0.0], [-2.845791, 11.933369, 0.0], [0.0, 0.0, 3.037]], "positions": [[0.167344, 1.969006, 0.0], [2.767448, 2.064473, 0.0], [0.076518, 5.918951, 0.0], [2.867691, 6.014418, 0.0], [0.176761, 9.868896, 0.0], [2.776865, 9.964363, 0.0], [4.290587, 0.047733, 1.5185], [1.599656, 3.902212, 1.5185], [4.19976, 3.997679, 1.5185], [-1.255551, 7.93569, 1.5185], [1.344553, 8.031157, 1.5185], [-1.346378, 11.885636, 1.5185], [3.004371, 4.057345, 0.0], [-0.060162, 7.876024, 0.0], [1.362733, 1.909339, 1.5185], [1.581476, 10.02403, 1.5185], [4.346929, 1.074003, 0.0], [-1.40272, 10.859366, 0.0], [0.020176, 4.892681, 1.5185], [2.924033, 7.040688, 1.5185]]}, "structure_after_relaxing_A": {"symbols": ["O", "O", "O", "O", "O", "O", "O", "O", "O", "O", "O", "O", "In", "Al", "Al", "Al", "Ga", "Ga", "Ga", "Ga"], "cell": [[5.79, 0.0, 0.0], [-2.845791, 11.933369, 0.0], [0.0, 0.0, 3.022105]], "positions": [[0.161648, 1.794958, -0.0], [2.673943, 1.900248, -0.0], [0.14448, 6.068286, 0.0], [2.919222, 6.204329, 0.0], [0.187159, 9.857999, -0.0], [2.715973, 9.954465, -0.0], [4.26565, -0.07098, 1.511052], [1.460451, 3.779613, 1.511052], [4.383364, 3.977913, 1.511052], [-1.143533, 7.99454, 1.511052], [1.336253, 8.132094, 1.511052], [-1.394857, 11.852549, 1.511052], [2.978129, 4.076707, 0.0], [0.004261, 7.948561, 0.0], [1.295653, 1.781348, 1.511052], [1.540155, 10.031874, 1.511052], [4.304867, 0.977028, -0.0], [-1.437656, 10.811824, -0.0], [0.067707, 5.015073, 1.511052], [2.979221, 7.245262, 1.511052]]}}], "superlattice": {"thicknesses_A": {"β-Al₀.₇₅In₀.₂₅GaO₃": 10.6, "β-Al₁.₅In₀.₂₅Ga₀.₂₅O₃": 10.4}, "atoms_held": [2, 5, 9, 12, 16, 19, 22, 25, 29, 32, 36, 39, 44, 47, 50, 53, 58, 61, 64, 67, 71, 74, 78, 81, 85, 88, 93, 96, 100, 103, 107, 110, 113, 116, 121, 124, 127, 130, 135, 138], "structure_before_relaxing_A": {"symbols": ["O", "O", "O", "O", "O", "O", "O", "O", "O", "O", "O", "O", "O", "O", "O", "O", "O", "O", "O", "O", "O", "O", "O", "O", "O", "O", "O", "O", "O", "O", "O", "O", "O", "O", "O", "O", "O", "O", "O", "O", "O", "O", "In", "In", "In", "In", "Al", "Al", "Al", "Al", "Al", "Al", "Al", "Al", "Al", "Al", "Ga", "Ga", "Ga", "Ga", "Ga", "Ga", "Ga", "Ga", "Ga", "Ga", "Ga", "Ga", "Ga", "Ga", "O", "O", "O", "O", "O", "O", "O", "O", "O", "O", "O", "O", "O", "O", "O", "O", "O", "O", "O", "O", "O", "O", "O", "O", "O", "O", "O", "O", "O", "O", "O", "O", "O", "O", "O", "O", "O", "O", "O", "O", "O", "O", "In", "In", "In", "Al", "Al", "Al", "Al", "Al", "Al", "Al", "Al", "Al", "Al", "Al", "Al", "Al", "Al", "Al", "Al", "Al", "Al", "Ga", "Ga", "Ga", "Ga", "Al", "Al", "Al"], "cell": [[5.79, 0.0, 0.0], [-2.845791, 11.933369, 0.0], [0.0, 0.0, 20.976805]], "positions": [[0.161648, 1.794958, 0.0], [0.161648, 1.794958, 3.022105], [0.161648, 1.794958, 6.04421], [0.161648, 1.794958, 9.066315], [2.673943, 1.900248, 3.022105], [2.673943, 1.900248, 6.04421], [2.673943, 1.900248, 9.066315], [0.14448, 6.068286, 0.0], [0.14448, 6.068286, 3.022105], [0.14448, 6.068286, 6.04421], [0.14448, 6.068286, 9.066315], [2.919222, 6.204329, 3.022105], [2.919222, 6.204329, 6.04421], [2.919222, 6.204329, 9.066315], [0.187159, 9.857999, 0.0], [0.187159, 9.857999, 3.022105], [0.187159, 9.857999, 6.04421], [0.187159, 9.857999, 9.066315], [2.715973, 9.954465, 3.022105], [2.715973, 9.954465, 6.04421], [2.715973, 9.954465, 9.066315], [1.419859, 11.862389, 1.511052], [1.419859, 11.862389, 4.533157], [1.419859, 11.862389, 7.555262], [1.460451, 3.779613, 1.511052], [1.460451, 3.779613, 4.533157], [1.460451, 3.779613, 7.555262], [1.460451, 3.779613, 10.577367], [4.383364, 3.977913, 1.511052], [4.383364, 3.977913, 4.533157], [4.383364, 3.977913, 7.555262], [-1.143533, 7.99454, 1.511052], [-1.143533, 7.99454, 4.533157], [-1.143533, 7.99454, 7.555262], [-1.143533, 7.99454, 10.577367], [1.336253, 8.132094, 1.511052], [1.336253, 8.132094, 4.533157], [1.336253, 8.132094, 7.555262], [-1.394857, 11.852549, 1.511052], [-1.394857, 11.852549, 4.533157], [-1.394857, 11.852549, 7.555262], [-1.394857, 11.852549, 10.577367], [2.978129, 4.076707, 0.0], [2.978129, 4.076707, 3.022105], [2.978129, 4.076707, 6.04421], [2.978129, 4.076707, 9.066315], [0.004261, 7.948561, 3.022105], [0.004261, 7.948561, 6.04421], [0.004261, 7.948561, 9.066315], [1.295653, 1.781348, 1.511052], [1.295653, 1.781348, 4.533157], [1.295653, 1.781348, 7.555262], [1.540155, 10.031874, 1.511052], [1.540155, 10.031874, 4.533157], [1.540155, 10.031874, 7.555262], [1.540155, 10.031874, 10.577367], [4.304867, 0.977028, 0.0], [4.304867, 0.977028, 3.022105], [4.304867, 0.977028, 6.04421], [4.304867, 0.977028, 9.066315], [-1.437656, 10.811824, 3.022105], [-1.437656, 10.811824, 6.04421], [-1.437656, 10.811824, 9.066315], [0.067707, 5.015073, 1.511052], [0.067707, 5.015073, 4.533157], [0.067707, 5.015073, 7.555262], [2.979221, 7.245262, 1.511052], [2.979221, 7.245262, 4.533157], [2.979221, 7.245262, 7.555262], [2.979221, 7.245262, 10.577367], [0.13607, 1.710289, 12.063001], [0.13607, 1.710289, 15.03427], [0.13607, 1.710289, 18.005538], [2.716344, 1.859819, 12.063001], [2.716344, 1.859819, 15.03427], [2.716344, 1.859819, 18.005538], [2.716344, 1.859819, 0.0], [0.163232, 6.077697, 12.063001], [0.163232, 6.077697, 15.03427], [0.163232, 6.077697, 18.005538], [2.92307, 6.280814, 12.063001], [2.92307, 6.280814, 15.03427], [2.92307, 6.280814, 18.005538], [2.92307, 6.280814, 0.0], [0.149715, 9.88417, 12.063001], [0.149715, 9.88417, 15.03427], [0.149715, 9.88417, 18.005538], [2.749246, 10.036915, 12.063001], [2.749246, 10.036915, 15.03427], [2.749246, 10.036915, 18.005538], [2.749246, 10.036915, 0.0], [1.411235, 11.933156, 10.577368], [1.411235, 11.933156, 13.548635], [1.411235, 11.933156, 16.519903], [1.411235, 11.933156, 19.491172], [1.437312, 3.757496, 13.548635], [1.437312, 3.757496, 16.519903], [1.437312, 3.757496, 19.491172], [4.368735, 3.983895, 10.577368], [4.368735, 3.983895, 13.548635], [4.368735, 3.983895, 16.519903], [4.368735, 3.983895, 19.491172], [-1.186286, 7.964965, 13.548635], [-1.186286, 7.964965, 16.519903], [-1.186286, 7.964965, 19.491172], [1.390076, 8.144748, 10.577368], [1.390076, 8.144748, 13.548635], [1.390076, 8.144748, 16.519903], [1.390076, 8.144748, 19.491172], [-1.378031, 11.762211, 13.548635], [-1.378031, 11.762211, 16.519903], [-1.378031, 11.762211, 19.491172], [2.946898, 4.095188, 12.063001], [2.946898, 4.095188, 15.03427], [2.946898, 4.095188, 18.005538], [0.002276, 7.965072, 12.063001], [0.002276, 7.965072, 15.03427], [0.002276, 7.965072, 18.005538], [0.002276, 7.965072, 0.0], [1.307754, 1.709599, 10.577368], [1.307754, 1.709599, 13.548635], [1.307754, 1.709599, 16.519903], [1.307754, 1.709599, 19.491172], [1.55162, 10.072834, 13.548635], [1.55162, 10.072834, 16.519903], [1.55162, 10.072834, 19.491172], [4.305037, 0.963355, 12.063001], [4.305037, 0.963355, 15.03427], [4.305037, 0.963355, 18.005538], [-1.429973, 10.809605, 12.063001], [-1.429973, 10.809605, 15.03427], [-1.429973, 10.809605, 18.005538], [-1.429973, 10.809605, 0.0], [0.056516, 5.010684, 10.577368], [0.056516, 5.010684, 13.548635], [0.056516, 5.010684, 16.519903], [0.056516, 5.010684, 19.491172], [2.975453, 7.244546, 13.548635], [2.975453, 7.244546, 16.519903], [2.975453, 7.244546, 19.491172]]}, "structure_after_relaxing_A": {"symbols": ["O", "O", "O", "O", "O", "O", "O", "O", "O", "O", "O", "O", "O", "O", "O", "O", "O", "O", "O", "O", "O", "O", "O", "O", "O", "O", "O", "O", "O", "O", "O", "O", "O", "O", "O", "O", "O", "O", "O", "O", "O", "O", "In", "In", "In", "In", "Al", "Al", "Al", "Al", "Al", "Al", "Al", "Al", "Al", "Al", "Ga", "Ga", "Ga", "Ga", "Ga", "Ga", "Ga", "Ga", "Ga", "Ga", "Ga", "Ga", "Ga", "Ga", "O", "O", "O", "O", "O", "O", "O", "O", "O", "O", "O", "O", "O", "O", "O", "O", "O", "O", "O", "O", "O", "O", "O", "O", "O", "O", "O", "O", "O", "O", "O", "O", "O", "O", "O", "O", "O", "O", "O", "O", "O", "O", "In", "In", "In", "Al", "Al", "Al", "Al", "Al", "Al", "Al", "Al", "Al", "Al", "Al", "Al", "Al", "Al", "Al", "Al", "Al", "Al", "Ga", "Ga", "Ga", "Ga", "Al", "Al", "Al"], "cell": [[5.79, 0.0, 0.0], [-2.845791, 11.933369, 0.0], [0.0, 0.0, 20.976805]], "positions": [[0.168274, 1.777143, 0.008973], [0.168991, 1.781123, 3.017157], [0.161648, 1.794958, 6.04421], [0.168852, 1.771844, 9.069012], [2.67194, 1.894097, 3.019139], [2.673943, 1.900248, 6.04421], [2.670849, 1.886691, 9.063344], [0.151408, 6.078216, 0.029728], [0.145096, 6.075571, 3.031823], [0.14448, 6.068286, 6.04421], [0.148528, 6.073089, 9.049273], [2.915875, 6.207587, 3.01168], [2.919222, 6.204329, 6.04421], [2.916536, 6.197815, 9.073859], [0.144148, 9.885463, 0.004867], [0.188973, 9.862207, 3.027854], [0.187159, 9.857999, 6.04421], [0.192379, 9.868496, 9.059992], [2.71707, 9.963889, 3.026024], [2.715973, 9.954465, 6.04421], [2.711111, 9.976951, 9.062005], [1.411133, 11.869321, 1.514622], [1.419859, 11.862389, 4.533157], [1.41843, 11.86618, 7.556167], [1.452693, 3.782078, 1.523085], [1.460451, 3.779613, 4.533157], [1.455905, 3.774221, 7.550825], [1.452263, 3.765507, 10.566985], [4.374422, 3.987318, 1.515144], [4.383364, 3.977913, 4.533157], [4.383819, 3.971788, 7.55264], [-1.147029, 7.997974, 1.519931], [-1.143533, 7.99454, 4.533157], [-1.145517, 7.997013, 7.552724], [-1.147069, 7.999204, 10.556968], [1.340052, 8.148681, 1.504588], [1.336253, 8.132094, 4.533157], [1.338576, 8.133793, 7.555985], [-1.391688, 11.812585, 1.461754], [-1.394857, 11.852549, 4.533157], [-1.392185, 11.849449, 7.556153], [-1.386005, 11.806732, 10.617723], [2.955056, 4.096525, 0.020627], [2.973025, 4.076435, 3.02744], [2.978129, 4.076707, 6.04421], [2.96994, 4.065088, 9.055115], [0.001958, 7.956965, 3.024672], [0.004261, 7.948561, 6.04421], [0.007519, 7.957028, 9.058666], [1.306231, 1.754195, 1.509472], [1.295653, 1.781348, 4.533157], [1.296337, 1.772882, 7.554185], [1.549885, 10.043623, 1.511861], [1.540155, 10.031874, 4.533157], [1.540147, 10.036375, 7.551863], [1.54686, 10.057723, 10.572486], [4.304211, 0.978726, 0.001537], [4.306137, 0.976451, 3.024813], [4.304867, 0.977028, 6.04421], [4.305186, 0.968792, 9.074748], [-1.43488, 10.818751, 3.011735], [-1.437656, 10.811824, 6.04421], [-1.43479, 10.81449, 9.071808], [0.062078, 5.018225, 1.529599], [0.067707, 5.015073, 4.533157], [0.065481, 5.012456, 7.547742], [2.976433, 7.243569, 1.493692], [2.979221, 7.245262, 4.533157], [2.979235, 7.242162, 7.560787], [2.977101, 7.240926, 10.586379], [0.128978, 1.731632, 12.06509], [0.13607, 1.710289, 15.03427], [0.135579, 1.717843, 18.004763], [2.721095, 1.864147, 12.058669], [2.716344, 1.859819, 15.03427], [2.716313, 1.863375, 18.011636], [2.66975, 1.897312, 0.015682], [0.1535, 6.076161, 12.045047], [0.163232, 6.077697, 15.03427], [0.158223, 6.075534, 18.013928], [2.921786, 6.234184, 12.128025], [2.92307, 6.280814, 15.03427], [2.923008, 6.283326, 17.997268], [2.920121, 6.245078, -0.055831], [0.148099, 9.885348, 12.068044], [0.149715, 9.88417, 15.03427], [0.146632, 9.877724, 18.004741], [2.754668, 10.015744, 12.057455], [2.749246, 10.036915, 15.03427], [2.755727, 10.020949, 18.005594], [2.750814, 10.021925, 0.017863], [1.416727, 11.897922, 10.618345], [1.414657, 11.931643, 13.550917], [1.411235, 11.933156, 16.519903], [1.410551, 11.899616, 19.441799], [1.442764, 3.755167, 13.545055], [1.437312, 3.757496, 16.519903], [1.443969, 3.771187, 19.49213], [4.380897, 3.981155, 10.558517], [4.378783, 3.974983, 13.55536], [4.368735, 3.983895, 16.519903], [4.372013, 3.978447, 19.499973], [-1.185483, 7.968829, 13.546578], [-1.186286, 7.964965, 16.519903], [-1.185929, 7.965251, 19.498035], [1.342051, 8.150051, 10.57253], [1.389256, 8.144793, 13.546755], [1.390076, 8.144748, 16.519903], [1.388529, 8.142038, 19.499044], [-1.383062, 11.766119, 13.550652], [-1.378031, 11.762211, 16.519903], [-1.388562, 11.770765, 19.496537], [2.9672, 4.077479, 12.055618], [2.946898, 4.095188, 15.03427], [2.950903, 4.102722, 18.011988], [0.005239, 7.964488, 12.066396], [0.002276, 7.965072, 15.03427], [-0.001526, 7.962647, 18.005174], [-0.000371, 7.965725, 0.006338], [1.300575, 1.743325, 10.580323], [1.303628, 1.718148, 13.550786], [1.307754, 1.709599, 16.519903], [1.309509, 1.727976, 19.485648], [1.550992, 10.072066, 13.545668], [1.55162, 10.072834, 16.519903], [1.553377, 10.058035, 19.495825], [4.307163, 0.968129, 12.072012], [4.305037, 0.963355, 15.03427], [4.305648, 0.972331, 17.994486], [-1.431673, 10.806943, 12.069428], [-1.429973, 10.809605, 15.03427], [-1.429615, 10.810718, 18.010105], [-1.433425, 10.81328, 0.00546], [0.067802, 5.012461, 10.548232], [0.062141, 5.011081, 13.538904], [0.056516, 5.010684, 16.519903], [0.056216, 5.014053, 19.511127], [2.976695, 7.25028, 13.565007], [2.975453, 7.244546, 16.519903], [2.976271, 7.249673, 19.475002]]}}, "run_times": ["r²SCAN relaxation of a strained layer in the DFT code, 2 runs (20 atoms): 42 to 53 s each on 16 vCPUs (AMD EPYC, Intel Xeon).", "r²SCAN bands and permittivity of a strained layer in the DFT code, 2 runs (20 atoms): 66 to 137 s each on 16 vCPUs (AMD EPYC, Intel Xeon).", "r²SCAN, HSE06, dielectric-dependent hybrid and spin–orbit levels of a strained layer in the DFT code, 2 runs (20 atoms): 111 to 141 s each on 16 vCPUs (AMD EPYC).", "r²SCAN relaxation of the superlattice (140 atoms): 88 s on 16 vCPUs (AMD EPYC)."]}